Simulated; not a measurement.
{"material": "amorphous SiO₂/largely crystalline HfO₂ with an oxide layer of 75% Al and 25% La", "family": "dipole layers between amorphous silica and largely crystalline hafnia", "design": {"dopant": "Al", "codopant": "La", "share": 25}, "added_cations_1e14_per_cm2": {"Al": 5.44, "La": 1.81}, "method": "Learned potentials made this structure. NEP89 quenched the two films, and PET-MAD relaxed them, and then, with every mass set to 25 u, melted the middle of the stack at 5000 K, held it at 3200 K for 4.5 ps, cooled it to 1400 K in 9 ps and then to 100 K, and relaxed it. r²SCAN at 500 eV (PAW, Γ point, dipole correction) then relaxed it for up to 12 steps, towards 0.12 eV/Å. Atoms tagged 0 stayed where the potentials put them, and those tagged 2 moved as one body. The undoped stacks' and crystalline oxides' values were calculated beforehand in the DFT code, with the same PAW files. A threshold shift is the vacuum step of a blank, which is the same stack with a layer of HfO₂, less this stack's.", "check_against_measurements": "This method missed its check: for six elements, differences between mean shifts were 0.32 V off, where 0.25 was allowed and predicting no change gives 0.44. That supports a large change's direction, and not its size. The other quantities are unchecked. Measured with Al alone, in other stacks: +40 mV for each 10¹⁴/cm² (Suarez-Segovia et al., IEEE Electron Device Letters), and +0.12 V for 0.56 nm of its oxide (Zheng et al., IEEE Transactions on Electron Devices, 2022).", "limits": "There is no silicon channel, gate metal or fixed charge, and the layer was put at the interface by hand. The potentials have no explicit long-range electrostatics. PET-MAD's energies favour large dipoles more than r²SCAN's do, so it probably exaggerates differences between layers. The slab's free faces can set its gap. The melt's height is fixed by an assumed volume for each oxide, which the added thickness mostly repeats.", "note": "This is one small glass. Its step scatters from glass to glass by 0.6 to 1.2 V, depending on the layer, so only the mean of many is a prediction. A state's shares are as the DFT code divides it among the atoms, and another division would give other shares.", "zero_of_the_shifts": "The blank only adds HfO₂ to HfO₂, which should shift nothing, yet its vacuum step lies 0.26 ± 0.05 V from that of the stack with no layer, for an unknown cause. So the zero of these shifts is unsure by about that much, and those from the blank were mostly more negative than the measured ones. This layer's mean shift is negative from the blank and positive from the stack with no layer, so the calculation doesn't show which way it moves a threshold.", "threshold_shift_of_all_cells_V": {"mean": -0.22, "standard_error": 0.081, "cells": 126, "mean_from_the_stack_with_no_layer": 0.052}, "r2SCAN": {"vacuum_step_hafnia_less_silica_eV": -2.633, "slab_gap_eV": 3.99, "highest_filled_state_shares": {"Si": 0.03, "O": 0.96, "Hf": 0.0, "Al": 0.0, "La": 0.01}, "lowest_empty_state_shares": {"Si": 0.0, "O": 0.4, "Hf": 0.6, "Al": 0.0, "La": 0.0}, "threshold_shift_V": 0.939, "largest_force_left_eV_per_angstrom": 0.08, "dopants": {"Al": {"effective_coordination_number": 4.35, "oxygen_bond_angstrom": 1.815, "share_of_its_oxygens_on_Si": 0.42, "share_of_its_oxygens_on_Hf": 0.62}, "La": {"effective_coordination_number": 5.45, "oxygen_bond_angstrom": 2.453, "share_of_its_oxygens_on_Si": 0.58, "share_of_its_oxygens_on_Hf": 0.42}}, "Si_O_Si_bridges": 41, "oxygens_on_one_Si": 14, "O_O_bonds": 0}, "structure_from_the_learned_potentials": {"cell_angstrom": [10.5, 10.5, 29.0], "elements": "Si O O O O O Si O O O O O Si Si O Si O O O Si O O O Si O Si Si Si O O Si Si O Si Si Si O O O Si Si O Si O O Si O O O O O Si O Si O O O O Si O Si O Si O O O O O O O O O O O O O O O Hf Hf O O O O O Hf Hf Hf Hf O O O O O O O Hf O Hf Hf O Hf O Hf Hf O O O O O Hf O O O O O O Hf O O O Hf O O Hf Hf O Hf O O Hf O Hf Hf O Hf O O O O O O Hf Hf Al Al Al O Al Al O O O La La O O O O O Al O O O", "tags": "11011111001111111000010010000111011000100000100000101010101000101110011111122212122121211121221121222221222111211212211212111112221221221112221111111111111111111111", "positions_angstrom": [[9.035, 1.115, 11.793], [3.349, 5.572, 13.144], [5.498, 1.942, 7.974], [5.788, 8.766, 12.112], [8.27, 2.333, 12.564], [3.793, 7.742, 10.325], [2.592, 6.855, 9.634], [3.237, 3.379, 14.617], [8.62, 5.064, 6.875], [3.021, 6.167, 8.181], [0.67, 6.716, 17.553], [7.35, 4.251, 11.129], [5.369, 7.911, 10.769], [7.0, 3.32, 12.376], [3.017, 3.524, 11.522], [6.921, 9.796, 12.772], [5.979, 6.423, 10.891], [2.45, 4.68, 5.972], [6.457, 4.384, 8.204], [3.416, 8.642, 6.436], [3.221, 0.674, 7.614], [8.204, 5.959, 9.43], [1.993, 8.897, 7.232], [6.089, 3.212, 7.152], [1.792, 5.333, 15.329], [8.752, 9.887, 7.497], [2.376, 6.126, 6.666], [6.188, 8.374, 7.987], [5.011, 3.895, 6.149], [3.952, 1.601, 10.107], [2.362, 4.887, 12.041], [4.035, 2.259, 11.618], [9.232, 0.253, 6.197], [7.526, 5.835, 10.911], [2.256, 9.361, 15.527], [0.744, 7.982, 7.758], [3.233, 3.182, 7.967], [9.786, 8.64, 7.669], [1.217, 7.675, 9.292], [7.53, 5.58, 7.991], [8.826, 3.444, 6.776], [0.48, 1.343, 7.815], [0.002, 1.269, 6.255], [3.533, 9.895, 5.405], [2.132, 5.788, 10.744], [3.462, 3.5, 6.368], [7.404, 2.807, 6.305], [4.726, 8.61, 7.369], [8.807, 0.345, 8.816], [3.287, 2.171, 5.461], [8.277, 6.501, 12.148], [3.953, 1.818, 8.516], [7.728, 0.101, 11.596], [2.821, 0.724, 6.008], [0.934, 4.724, 12.868], [9.991, 2.781, 5.848], [5.562, 2.677, 12.015], [9.069, 2.975, 8.318], [3.304, 4.982, 14.668], [6.768, 6.92, 7.569], [9.789, 1.638, 8.875], [0.836, 6.633, 6.828], [0.465, 5.056, 14.377], [7.237, 9.408, 7.323], [3.52, 1.293, 12.766], [9.887, 1.714, 10.502], [10.077, 0.514, 12.84], [3.229, 7.18, 5.755], [1.272, 0.677, 5.494], [8.022, 9.062, 13.706], [7.077, 4.089, 13.826], [6.127, 8.669, 9.558], [0.949, 1.678, 16.372], [9.026, 5.184, 19.86], [8.496, 7.043, 18.23], [10.104, 5.273, 23.545], [2.047, 5.279, 23.585], [7.616, 3.531, 21.777], [2.533, 1.719, 17.704], [0.899, 0.023, 23.165], [1.051, 1.579, 19.165], [10.142, 3.522, 21.588], [2.049, 8.772, 23.585], [4.339, 5.851, 15.537], [4.849, 5.285, 23.526], [10.294, 10.457, 19.514], [3.48, 8.778, 22.05], [10.411, 3.555, 19.512], [2.281, 5.34, 18.14], [3.748, 8.72, 19.966], [4.851, 1.784, 23.528], [8.977, 0.019, 17.945], [10.141, 7.025, 21.589], [4.89, 7.03, 21.568], [9.043, 1.794, 19.904], [6.326, 1.641, 19.606], [8.732, 5.28, 22.073], [3.51, 3.539, 17.934], [8.732, 1.781, 22.072], [0.9, 7.025, 23.167], [7.618, 7.032, 21.777], [6.14, 0.033, 23.16], [4.849, 8.782, 23.524], [5.339, 10.317, 15.699], [0.901, 3.524, 23.167], [2.361, 0.025, 21.767], [4.889, 3.528, 21.572], [1.045, 8.799, 19.391], [6.219, 8.777, 19.156], [7.863, 5.111, 16.127], [6.142, 3.532, 23.16], [3.458, 7.308, 17.867], [1.153, 8.312, 15.004], [7.289, 5.282, 23.589], [3.787, 1.82, 19.906], [2.364, 3.528, 21.77], [10.105, 8.781, 23.544], [7.718, 8.839, 17.662], [3.675, 5.345, 19.764], [2.051, 1.774, 23.584], [6.22, 8.426, 16.157], [6.142, 7.032, 23.157], [5.875, 6.461, 17.661], [1.74, 9.634, 17.055], [5.043, 6.962, 19.453], [7.522, 5.209, 18.133], [9.041, 8.801, 19.947], [3.481, 1.777, 22.053], [7.292, 1.784, 23.595], [7.614, 0.034, 21.778], [5.025, 3.475, 19.404], [7.289, 8.784, 23.59], [3.48, 5.28, 22.052], [5.128, 0.024, 19.521], [2.361, 7.028, 21.765], [8.732, 8.783, 22.071], [10.014, 6.323, 14.678], [1.003, 3.811, 17.689], [1.053, 5.354, 19.706], [4.888, 0.031, 21.571], [10.109, 1.774, 23.541], [10.14, 0.021, 21.586], [10.175, 7.05, 19.421], [7.749, 1.802, 18.131], [4.745, 7.289, 16.461], [0.058, 7.397, 16.015], [8.147, 3.678, 15.154], [3.826, 8.815, 15.582], [3.048, 1.628, 14.395], [10.291, 2.972, 16.57], [9.12, 8.44, 16.15], [2.012, 0.142, 14.569], [10.054, 3.821, 14.987], [7.684, 6.856, 14.261], [9.94, 10.491, 14.924], [9.106, 3.45, 17.955], [6.505, 0.281, 17.301], [6.216, 5.231, 19.78], [3.922, 1.22, 15.925], [6.084, 0.153, 13.932], [2.629, 8.926, 18.489], [3.684, 10.464, 18.164], [8.539, 2.127, 15.992], [6.457, 3.418, 17.896]]}, "structure_after_r2SCAN": {"cell_angstrom": [10.5, 10.5, 29.0], "elements": "Si O O O O O Si O O O O O Si Si O Si O O O Si O O O Si O Si Si Si O O Si Si O Si Si Si O O O Si Si O Si O O Si O O O O O Si O Si O O O O Si O Si O Si O O O O O O O O O O O O O O O Hf Hf O O O O O Hf Hf Hf Hf O O O O O O O Hf O Hf Hf O Hf O Hf Hf O O O O O Hf O O O O O O Hf O O O Hf O O Hf Hf O Hf O O Hf O Hf Hf O Hf O O O O O O Hf Hf Al Al Al O Al Al O O O La La O O O O O Al O O O", "tags": "11011111001111111000010010000111011000100000100000101010101000101110011111122212122121211121221121222221222111211212211212111112221221221112221111111111111111111111", "positions_angstrom": [[9.036, 1.024, 11.757], [3.355, 5.266, 13.031], [5.498, 1.942, 7.974], [5.824, 8.585, 12.099], [8.219, 2.212, 12.542], [3.777, 7.651, 10.36], [2.57, 6.806, 9.63], [3.222, 3.005, 14.461], [8.62, 5.064, 6.875], [3.021, 6.167, 8.181], [0.697, 6.314, 17.354], [7.297, 4.093, 11.013], [5.364, 7.788, 10.735], [6.938, 3.183, 12.271], [2.964, 3.29, 11.383], [6.978, 9.606, 12.714], [5.966, 6.293, 10.812], [2.45, 4.68, 5.972], [6.457, 4.384, 8.204], [3.416, 8.642, 6.436], [3.221, 0.674, 7.614], [8.233, 5.907, 9.418], [1.993, 8.897, 7.232], [6.089, 3.212, 7.152], [1.785, 4.942, 15.179], [8.752, 9.887, 7.497], [2.376, 6.126, 6.666], [6.188, 8.374, 7.987], [5.011, 3.895, 6.149], [3.987, 1.424, 10.054], [2.349, 4.668, 11.896], [4.007, 2.055, 11.549], [9.232, 0.253, 6.197], [7.502, 5.687, 10.847], [2.28, 8.92, 15.294], [0.744, 7.982, 7.758], [3.233, 3.182, 7.967], [9.786, 8.64, 7.669], [1.21, 7.648, 9.298], [7.53, 5.58, 7.991], [8.826, 3.444, 6.776], [0.48, 1.343, 7.815], [0.002, 1.269, 6.255], [3.533, 9.895, 5.405], [2.134, 5.655, 10.668], [3.462, 3.5, 6.368], [7.404, 2.807, 6.305], [4.726, 8.61, 7.369], [8.807, 0.345, 8.816], [3.287, 2.171, 5.461], [8.26, 6.294, 12.102], [3.953, 1.818, 8.516], [7.76, -0.035, 11.562], [2.821, 0.724, 6.008], [0.923, 4.45, 12.698], [9.991, 2.781, 5.848], [5.508, 2.519, 11.975], [9.069, 2.975, 8.318], [3.299, 4.6, 14.517], [6.768, 6.92, 7.569], [9.789, 1.638, 8.875], [0.836, 6.633, 6.828], [0.459, 4.693, 14.214], [7.237, 9.408, 7.323], [3.508, 1.003, 12.62], [9.878, 1.697, 10.505], [10.085, 0.44, 12.797], [3.229, 7.18, 5.755], [1.272, 0.677, 5.494], [8.076, 8.846, 13.625], [7.007, 3.949, 13.717], [6.115, 8.607, 9.568], [0.962, 1.274, 16.163], [9.042, 4.743, 19.629], [8.509, 6.619, 18.045], [10.113, 4.836, 23.299], [2.056, 4.842, 23.339], [7.624, 3.094, 21.531], [2.562, 1.331, 17.487], [0.908, -0.413, 22.919], [1.054, 1.167, 18.95], [10.15, 3.086, 21.342], [2.057, 8.336, 23.339], [4.337, 5.432, 15.409], [4.857, 4.848, 23.28], [10.311, 10.048, 19.27], [3.488, 8.341, 21.804], [10.454, 3.128, 19.28], [2.301, 4.923, 17.902], [3.745, 8.298, 19.733], [4.859, 1.347, 23.282], [8.999, -0.371, 17.695], [10.15, 6.588, 21.343], [4.898, 6.593, 21.322], [9.04, 1.354, 19.682], [6.326, 1.249, 19.412], [8.741, 4.844, 21.827], [3.539, 3.134, 17.708], [8.74, 1.344, 21.826], [0.908, 6.589, 22.921], [7.626, 6.596, 21.531], [6.149, -0.404, 22.914], [4.857, 8.345, 23.278], [5.328, 9.94, 15.569], [0.909, 3.088, 22.921], [2.37, -0.412, 21.521], [4.898, 3.091, 21.326], [1.049, 8.383, 19.167], [6.228, 8.342, 18.974], [7.948, 4.696, 15.972], [6.15, 3.095, 22.914], [3.479, 6.908, 17.65], [1.198, 7.861, 14.76], [7.297, 4.846, 23.343], [3.784, 1.391, 19.649], [2.372, 3.091, 21.524], [10.113, 8.344, 23.298], [7.765, 8.431, 17.513], [3.679, 4.924, 19.533], [2.059, 1.337, 23.338], [6.235, 8.045, 15.984], [6.15, 6.596, 22.911], [5.9, 6.05, 17.446], [1.732, 9.165, 16.819], [5.052, 6.544, 19.223], [7.547, 4.794, 17.929], [9.03, 8.401, 19.681], [3.489, 1.34, 21.807], [7.3, 1.347, 23.349], [7.622, -0.403, 21.532], [5.05, 3.063, 19.173], [7.297, 8.347, 23.344], [3.488, 4.843, 21.806], [5.148, -0.392, 19.267], [2.369, 6.591, 21.519], [8.74, 8.346, 21.825], [10.006, 5.941, 14.541], [1.03, 3.396, 17.457], [1.073, 4.925, 19.479], [4.897, -0.406, 21.325], [10.117, 1.338, 23.295], [10.148, -0.416, 21.34], [10.201, 6.621, 19.188], [7.758, 1.398, 17.926], [4.761, 6.894, 16.265], [0.103, 7.013, 15.828], [8.159, 3.305, 14.906], [3.857, 8.403, 15.375], [3.023, 1.254, 14.244], [10.292, 2.566, 16.343], [9.156, 8.027, 16.009], [2.055, -0.28, 14.371], [10.07, 3.43, 14.772], [7.692, 6.567, 14.196], [9.982, 10.116, 14.779], [9.148, 3.002, 17.75], [6.468, -0.134, 17.194], [6.219, 4.811, 19.572], [3.897, 0.842, 15.773], [6.127, -0.057, 13.881], [2.629, 8.503, 18.259], [3.678, 10.03, 17.936], [8.533, 1.75, 15.768], [6.48, 3.007, 17.685]]}, "run_times": ["melt and quench of 2 cells with the learned potential PET-MAD, 64 runs (164 atoms): 3,128 to 5,920 s each on 4 vCPUs (AMD EPYC).", "r²SCAN relaxation, 128 runs (164 atoms): 128 to 1,549 s each on 16 vCPUs (AMD EPYC, Intel Xeon).", "HSE06 single point, 4 runs (164 atoms): 584 to 747 s each on 16 vCPUs (Intel Xeon)."]}